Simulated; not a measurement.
{"formula": "TaNb2Zn", "space_group": "P4mm", "property": "relaxed structure and formation energy", "method": {"name": "r²SCAN", "program": "dft", "known_error": "On alloys and other crystals with few anions or none in our tests, it missed measured formation enthalpies by 0.05 eV per atom and volumes by 1.5% on average. Its competing phases and elements may have used any of our builds. Put on one zero, their energies agreed within 0.13 meV per atom in nine of ten, but about one magnetic run in fifty ended in another state."}, "notes": ["A learned potential took the relaxation's first steps, and DFT finished it. No distortion of lower symmetry was looked for, except any that an order of spins or orbitals brings, so the crystal may be unstable against one.", "The values with spin–orbit coupling rest on a further run, with no atom moved. All the others leave it out.", "The hull is built from a list of measured and predicted phases of these elements, in the same method. Most of those were relaxed by a learned potential and then loosely by DFT, which in a few left the potential's cell as it was.", "In our tests the cohesive energies of 22 transition metals missed by 0.4 eV per atom on average, and a compound carries its elements' errors in proportion.", "The states at the Fermi level are averaged over about 0.1 eV.", "A label such as Nb1 counts that element's sites, in the structure's order.", "The formation energy is relative to bcc Ta, bcc Nb and hcp Zn.", "Our list of phases has no other structure of this formula, so none was compared."], "values": {"formation_energy_eV_per_atom": -0.027, "energy_above_hull_meV_per_atom": 70, "cohesive_energy_eV_per_atom": 5.6, "band_gap_eV": 0.0, "states_at_fermi_level_per_eV_per_atom": 0.83, "unenhanced_sommerfeld_coefficient_mJ_per_K2_per_mol_of_atoms": 1.95, "density_g_per_cm3": 10.56, "volume_Å3_per_atom": 16.99, "magnetic_order": "none", "formation_energy_with_spin_orbit_eV_per_atom": -0.028, "band_gap_with_spin_orbit_eV": 0.0, "states_at_fermi_level_with_spin_orbit_per_eV_per_atom": 0.83, "dimensions_of_bonding": 3, "is_polar": true, "nearest_neighbours_Å": {"Ta–Zn": 2.8, "Nb–Zn": 2.81, "Nb–Nb": 2.82}, "neighbours": {"Ta": "4 Zn at 2.80 Å, 6 Nb (4 at 2.82, 1 at 2.97 and 1 at 3.05 Å) and 4 Ta at 3.36 Å", "Nb1": "4 Zn at 2.81 Å, 8 Nb (4 at 2.82 and 4 at 3.36 Å) and 2 Ta at 2.97 and 3.05 Å", "Nb2": "8 Nb (4 at 2.82 and 4 at 3.36 Å), 4 Ta at 2.82 Å and 2 Zn at 3.00 and 3.02 Å", "Zn": "4 Ta at 2.80 Å and 6 Nb (4 at 2.81, 1 at 3.00 and 1 at 3.02 Å)"}, "shortest_distances_of_other_pairs_Å": {"Zn–Zn": 3.36}, "lowest_mixture_of_other_formulas": [{"formula": "Ta2Nb3", "space_group": "C2/m", "share_of_atoms": 0.476, "formation_energy_eV_per_atom": -0.005, "structure_is_by_analogy": true}, {"formula": "Nb6Zn7", "space_group": "R-3m", "share_of_atoms": 0.464, "formation_energy_eV_per_atom": -0.204, "structure_is_from": "the Materials Project"}, {"formula": "Ta", "space_group": "P-42_1m", "share_of_atoms": 0.059, "formation_energy_eV_per_atom": -0.01, "lies_below_the_elements_reference": true, "structure_is_from": "the Materials Project"}], "energy_above_that_mixture_meV_per_atom": 70}, "structure": {"cell": {"a": 3.36, "c": 6.018}, "sites": [["Ta", "1a", 0, 0, 0], ["Nb", "1a", 0, 0, 0.4937], ["Nb", "1b", 0.5, 0.5, 0.7463], ["Zn", "1b", 0.5, 0.5, 0.2451]], "relaxed_in": "r²SCAN", "before_relaxation": {"source": "a calculated one from the Alexandria database", "space_group": "P4mm", "cell": {"a": 3.387, "c": 6.045}, "sites": [["Ta", "1a", 0, 0, 0], ["Nb", "1a", 0, 0, 0.4947], ["Nb", "1b", 0.5, 0.5, 0.7473], ["Zn", "1b", 0.5, 0.5, 0.2462]]}}, "notes_on_the_results": {"notes": ["No lower state came from starting with parallel or opposed spins."]}, "run_times": {"relaxation_and_ground_state": ["The learned potential PET-MAD, first guess at the structure, which DFT may not use (4 atoms): 14 s on 4 vCPUs (Intel Xeon).", "r²SCAN single point, 16 runs: from 6 s (4 atoms, 486 k-points, spin-polarised, light settings) to 26 s (8 atoms, 243 k-points, spin-polarised, light settings) on 4 vCPUs, summing to 3.2 min.", "r²SCAN relaxation (4 atoms, 512 k-points, 5 steps): 9 s on 4 vCPUs (Intel Xeon).", "r²SCAN relaxation (4 atoms, 3,150 k-points, 6 steps): 19 s on 16 vCPUs (Intel Xeon).", "r²SCAN single point with band energies (4 atoms, 640 k-points, bands at 288 k-points): 12 s on 4 vCPUs (Intel Xeon).", "r²SCAN single point with density of states (4 atoms, 2,000 k-points): 13 s on 4 vCPUs (Intel Xeon).", "r²SCAN+SOC single point with density of states (4 atoms, 2,000 k-points): 14 s on 16 vCPUs (Intel Xeon).", "Together these used 25 vCPU-minutes."]}}